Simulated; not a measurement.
{"formula": "Be2SnGeP4", "space_group": "I-4", "property": "point defect", "of": {"defect": "Al on Ge's site"}, "method": {"name": "r²SCAN supercell at one k-point, searched from several starting structures in PBEsol, corrected for its size, and set against HSE06's band edges", "program": "VASP 6.6.1, with our DFT code for the band edges and the permittivity, and pydefect 0.10.1 for the correction", "known_error": "Twenty-four acceptors' levels were 0.26 eV from measured ones on average, and mostly too deep; formation energies were 0.5 eV off for Schottky and Frenkel pairs, nearly all in halides, and a like calculation of neutral oxygen vacancies was 0.8 eV off."}, "notes": ["Charges from +1 to −1 were calculated, in a supercell of 48 atoms whose images lie 9.9 Å apart. There, at one mean-value k-point, away from Γ, VASP relaxed eight defect structures with PBEsol, and then, with r²SCAN, the best at each charge that the defect held. A relaxation stops, often at its first step in the second functional, once it is predicted to gain under 4 meV more in the first or 8 meV in the second, and that gain is counted. One that runs out of steps may have up to 50 meV left. The size correction (after Kumagai and Oba) uses a static permittivity of 11.3 to 11.4 by axis.", "Only the nearest neighbours are listed, so longer bonds may be left out.", "The remaining notes are on the crystal's structure and ground state.", "The gap in r²SCAN is typically 20 to 30% too narrow, by our tests."], "structure": {"cell": {"a": 5.298, "c": 10.646}, "sites": [["Be", "2a", 0, 0, 0], ["Be", "2c", 0, 0.5, 0.25], ["Sn", "2b", 0, 0, 0.5], ["Ge", "2d", 0, 0.5, 0.75], ["P", "8g", 0.2121, 0.235, 0.1302]], "relaxed_in": "r²SCAN", "starting_structure": "a calculated one from the Open Quantum Materials Database"}, "values": {"host_band_gap_eV": 1.63, "stable_charges": [0, -1], "transition_levels": [{"charges": "0/-1", "above_valence_band_eV": 0.04, "below_conduction_band_eV": 1.59, "kind": "shallow acceptor"}], "formation_energy_with_fermi_level_at_valence_band_top_eV": {"0": 0.76, "-1": 0.8}, "formation_energy_with_fermi_level_in_mid_gap_eV": -0.02, "growth_for_these_energies": {"favours_the_defect": "most", "chemical_potentials_from_elements_at_0_K_eV": {"Al": -1.0, "Ge": -0.16}, "in_equilibrium_with": ["the phases into which the crystal would decompose, in its place", "solid BeP₂ from the Materials Project", "solid BeGeP₂ from the Materials Project", "solid AlP from the Materials Project", "solid Be₃P₂ (structure by analogy)"]}}, "ground_state": {"method": "r²SCAN", "program": "our DFT code", "energy_above_hull_meV_per_atom": 15, "magnetic_order": "none"}, "notes_on_the_results": {"notes": ["Aligned by the mean electrostatic potential, HSE06's valence-band top lies 0.29 eV below r²SCAN's, and its conduction-band bottom 0.16 eV above r²SCAN's, whose gap is 1.18 eV with the supercell's settings. These values leave out spin–orbit coupling, which narrows the ground state's gap by 0.03 eV. Unless it is said below, a deep level stays put while those edges move, so its depth changes by that edge's shift.", "The level (0/−1) is shallow: no deeper state of its hole was found by a search that began in PBEsol, and a hydrogen-like model with a calculated band mass of 0.39 free-electron masses binds it by roughly 0.041 eV.", "At a charge of −1, it has 4 P at 2.36 Å, where Ge had 4 P at 2.35 Å.", "These energies put the crystal 15 meV per atom above its competing phases of other formulas, which is within the functional's error, so it is taken as level with them, which narrows the chemical potentials' range or fixes them.", "With the Fermi level less than 0.83 eV below the conduction-band bottom its energy is below zero, so it would form until it had pushed the Fermi level back."]}, "run_times": {"this_property": ["Our DFT code, r²SCAN single point (8 atoms, 75 k-points): 8 s on 4 vCPUs (Intel Xeon Platinum 8259CL).", "Our DFT code, HSE06 single point with band energies, 2 runs (8 atoms, 5×5×5 k-mesh): 53 s (bands at 1 k-point) and 65 s (bands at 3 k-points) on 16 vCPUs (Intel Xeon).", "Our DFT code, r²SCAN single point with band energies (8 atoms, 128 k-points, bands at 4 k-points): 6 s on 4 vCPUs (AMD EPYC).", "Our DFT code, r²SCAN DFPT Γ-point phonons, permittivity and Born charges with their ground state (8 atoms, 144 k-points, further k-points of its own for the field's response): 26 s on 16 vCPUs (AMD EPYC).", "pydefect, finite-size charge corrections, 7 runs: 2 to 3 s each on 4 vCPUs (AMD EPYC), summing to 15 s.", "Its runs, timed or not, include those on the perfect crystal, and any on an element, but not those behind its hull of competing phases."]}}